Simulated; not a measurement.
{"material": "amorphous Si₃N₄", "defect": "Ba in place of Si", "method": "These results are calculated by density functional theory, in the hybrid HSE06 unless a key names another functional. The film is modelled by 6 periodic cells, with no surface, which were chosen from 32 for a low energy, a wide gap and few dangling bonds. First learned NEP potentials quenched them from the melt at about 20 K/ps and a chosen density, with springs against gas molecules, and the learned PET-MAD-S 1.6 annealed those. r²SCAN then aged each by keeping whichever of over 100 local disturbances lowered it, and r²SCAN+rVV10 relaxed it to zero stress. Plain r²SCAN then relaxed its atoms once more. Each site is a random Si atom of a cell. The film only relaxes about the defect, and isn't melted or annealed with it, so an impurity that was there during growth may be bonded otherwise. Our plane-wave PAW DFT code relaxed each charge at fixed volume and spin, first in r²SCAN (500 eV) from distorted starts and from the neighbouring charges' structures, and then in HSE06 (450 eV) from the best of those, at Γ. Spin–orbit coupling and zero-point motion are left out. Charged cells have Kumagai and Oba's correction, and vertical levels that of Gake et al., both in our own code, with the film's dielectric constants from perturbation theory in r²SCAN, at Γ in one to three of its cells.", "known_error": "In our tests, mostly on vacancies, H and main-group guests in oxides and nitrides, a site's thermodynamic level in HSE06 moved by 0.05 eV in VASP at the same structures (root mean square), by 0.2 in a cell four times as large, and by 0.2 with 60% more starts, which moved a mean of six sites by 0.1. Most hardly moved, and a few by 1 eV or more. Those starts moved HSE06's vertical levels by 0.4 eV, and formation energies in both HSE06 and r²SCAN by 0.2, apart from two sites in Si₃N₄. Where we compared them, HSE06's gaps of such cells lay from about 1.5 eV under measured ones (SiO₂ and AlN) to about 1 over (Nb₂O₅), so whether a level near an edge is in a real film's gap isn't settled.", "check_against_measurements": "We found no measured level of an identified defect in an amorphous nitride. In HSE06, eleven vertical levels in amorphous oxides were 0.9 eV from measured absorption, photoemission and detrapping energies (root mean square), which misses our bar of 0.6, though an absorption also has the attraction that these leave out. The error in a change was 1.2 eV, against 2.1 for predicting none. HSE06's thermodynamic levels in two silicate glasses failed against redox potentials in melts: under 80% of pairs were in order, and changes were worse than predicting none. A melt compensates each charge and these cells don't, and the errors follow the defect's charge, by about 1 eV for each unit.", "definitions": "A level is the Fermi level at which two relaxed charges are equal in energy, whatever barrier lies between them. A vertical level keeps the atoms of its first charge, and has no attraction between electron and hole. Each method's edges are its own highest filled and lowest empty levels of the same cell with nothing added. They can be tail states, and they and the film's own traps can lie on the miscoordinated atoms that a fast quench leaves. U is the level at which a charge gains an electron less that at which it loses one. It is given only at sites where every carrier is on or beside the defect, and the spin on the Ba changes in both steps with no bond between anions made or broken, so its mean needn't be the difference of the mean levels. A carrier counts as spread if under about half of it lies in a sphere of 15 atoms' volume. So small a cell can't hold a shallow, hydrogen-like state. A state with no unpaired electron is spin-restricted. Each method has its own state of each charge, which is the lowest that it found, except that one with a spread carrier has to be 0.7 eV lower to count, and one with a carrier trapped elsewhere 0.5 eV. Charges that weren't tried can be lower, as the film itself can trap further carriers. A bond is any contact within 0.45 Å of the covalent radii's sum that no third atom bridges at over 80°. Formation energies have the Fermi level at the method's own valence edge, and exchange atoms with bcc Ba and Si. They leave out what the glass itself gained, where undoing the defect shows a gain. If the Ba held all the change, its formal valence would be the charge plus 4. An atom's spin or share is that in its Voronoi cell.", "charges_tried": ["0", "−1", "−2"], "site": "1 of 6", "place_angstrom": [6.71, 3.36, 0.37], "bonds_of_the_Si_that_was_there_in_r2scan": "N at 1.74, N at 1.75, N at 1.75, N at 1.80 Å", "the_host_cells_atoms_by_number_of_bonds_in_r2scan": {"N": {"2": 2, "3": 59, "4": 3}, "Si": {"4": 47, "5": 1}}, "structure_before_relaxing_made_from_the_r2scan_host": {"lattice_angstrom": [[10.575, -0.064, 0.261], [-0.064, 10.598, 0.263], [0.263, 0.264, 11.013]], "positions_angstrom": {"N1": [5.86, 10.84, 11.1], "N2": [1.04, 10.21, 10.11], "N3": [1.37, 6.85, 0.72], "N4": [6.43, 2.37, 1.78], "N5": [6.8, 9.66, 8.43], "N6": [8.39, 6.2, 10.45], "N7": [9.11, 1.7, 3.11], "N8": [3.41, 5.21, 10.64], "N9": [2.42, 2.71, 6.55], "N10": [6.67, 8.37, 11.04], "N11": [2.14, 8.82, 8.37], "N12": [4.31, 4.57, 7.54], "N13": [10.57, 7.93, 3.21], "N14": [2.46, 6.14, 8.75], "N15": [5.8, 4.85, 0.33], "N16": [7.61, 4.13, 3.67], "N17": [10.26, 10.36, 1.89], "N18": [6.0, 1.8, 7.98], "N19": [4.03, 0.7, 6.29], "N20": [7.78, 2.88, 6.27], "N21": [1.61, 2.52, 3.01], "N22": [7.38, 2.46, 10.07], "N23": [0.66, 5.0, 5.82], "N24": [8.38, 9.47, 3.97], "N25": [6.26, 0.21, 5.34], "N26": [8.85, 6.24, 7.53], "N27": [10.48, 2.3, 5.57], "N28": [8.78, 1.52, 8.12], "N29": [8.35, 6.68, 4.36], "N30": [3.2, 0.76, 8.81], "N31": [2.04, 1.33, 0.42], "N32": [7.31, 10.53, 1.84], "N33": [10.16, 8.44, 5.83], "N34": [1.06, 0.19, 6.83], "N35": [1.49, 5.61, 3.24], "N36": [4.04, 6.52, 1.69], "N37": [0.43, 5.0, 10.42], "N38": [5.37, 7.15, 4.33], "N39": [10.44, 2.09, 10.45], "N40": [3.53, 3.65, 1.97], "N41": [6.86, 6.54, 2.11], "N42": [10.54, 3.8, 8.13], "N43": [7.3, 8.27, 6.18], "N44": [0.49, 6.99, 7.58], "N45": [6.46, 5.39, 5.93], "N46": [9.54, 5.72, 2.01], "N47": [3.12, 4.54, 4.73], "N48": [3.68, 8.89, 10.78], "N49": [2.29, 3.32, 9.22], "N50": [8.63, 10.54, 10.34], "N51": [7.07, 4.43, 8.45], "N52": [9.64, 9.11, 8.41], "N53": [4.94, 8.86, 2.1], "N54": [4.69, 2.59, 10.42], "N55": [8.99, 0.14, 5.95], "N56": [4.15, 0.78, 2.23], "N57": [5.3, 2.98, 5.49], "N58": [2.66, 7.0, 5.89], "N59": [3.76, 9.32, 4.57], "N60": [6.28, 6.78, 8.38], "N61": [2.3, 9.06, 2.24], "N62": [4.75, 8.52, 6.75], "N63": [8.3, 3.71, 0.99], "N64": [0.56, 10.64, 4.13], "Si65": [5.8, 1.62, 9.67], "Si66": [0.72, 9.53, 2.73], "Si67": [7.63, 9.87, 5.49], "Si68": [2.42, 4.09, 3.21], "Si69": [3.72, 9.75, 2.94], "Si70": [4.95, 8.96, 0.35], "Si71": [2.12, 7.3, 7.59], "Si72": [2.7, 9.78, 9.67], "Si73": [0.77, 0.85, 11.01], "Si74": [4.17, 4.9, 0.93], "Si75": [7.39, 2.81, 8.03], "Si76": [10.58, 10.13, 5.98], "Si77": [6.89, 6.89, 5.23], "Si78": [8.92, 1.62, 9.87], "Si79": [9.34, 8.07, 4.35], "Si80": [0.84, 3.38, 6.35], "Si81": [9.26, 5.02, 0.46], "Si82": [5.87, 5.29, 7.54], "Si83": [10.4, 5.42, 7.49], "Si84": [5.35, 7.23, 2.63], "Si85": [7.79, 5.95, 8.82], "Si86": [7.97, 2.89, 2.5], "Si87": [0.63, 3.56, 9.45], "Si88": [6.81, 3.87, 5.22], "Si89": [6.26, 8.34, 7.6], "Si90": [1.91, 5.74, 4.95], "Si91": [9.7, 7.76, 7.34], "Si92": [5.56, 1.5, 6.33], "Si93": [8.32, 10.19, 8.65], "Si94": [8.81, 0.06, 2.5], "Si95": [3.34, 4.7, 8.97], "Si96": [7.46, 9.94, 11.36], "Si97": [8.1, 5.7, 3.0], "Si98": [3.16, 2.06, 9.98], "Si99": [0.45, 6.52, 2.19], "Si100": [6.74, 6.39, 0.4], "Si101": [1.89, 6.0, 10.43], "Si102": [9.05, 1.78, 6.37], "Si103": [2.88, 2.01, 1.82], "Si104": [3.81, 3.69, 6.05], "Si105": [0.2, 1.76, 3.68], "Si106": [4.66, 10.0, 5.84], "Si107": [2.61, 1.06, 7.12], "Si108": [0.65, 9.73, 8.48], "Si109": [2.79, 7.73, 1.17], "Si110": [4.08, 7.78, 5.33], "Si111": [5.81, 0.81, 1.54], "Ba112": [6.71, 3.36, 0.37]}}, "gap_in_hse06_ev": 4.44, "gap_in_r2scan_ev": 3.48, "levels": [{"charges": "0/−1", "above_valence_edge_in_hse06_ev": 0.92, "below_conduction_edge_in_hse06_ev": 3.52, "above_valence_edge_in_r2scan_ev": -0.02, "notes_on_hse06": ["Here the spin changes on the atoms beside the Ba, and hardly on the Ba itself."]}, {"charges": "−1/−2", "above_valence_edge_in_hse06_ev": 1.41, "below_conduction_edge_in_hse06_ev": 3.02, "above_valence_edge_in_r2scan_ev": 0.81, "notes_on_hse06": ["Here the spin changes on the atoms beside the Ba, and hardly on the Ba itself."]}], "vertical_levels": [{"from_charge": "0", "to_charge": "−1", "above_valence_edge_in_hse06_ev": 1.98, "below_conduction_edge_in_hse06_ev": 2.46}, {"from_charge": "−1", "to_charge": "−2", "above_valence_edge_in_hse06_ev": 2.68, "below_conduction_edge_in_hse06_ev": 1.75}], "states_in_hse06": [{"charge": "0", "unpaired_electrons": 2, "carriers": "on or beside the defect", "lowest_of_the_charges_tried_at_fermi_levels": "below 0.92 eV", "formation_energy_in_r2scan_ev": 6.09, "bonds_of_the_added_Ba": "N at 2.50, N at 2.51, N at 2.53, N at 2.55, N at 2.66, N at 2.91, N at 3.00, N at 3.07 Å", "atoms_with_most_spin": [{"atom": "N4", "spin": 0.78, "from_the_added_atom_angstrom": 2.7, "bonds": "Si at 1.70, Si at 1.77, Ba at 2.66 Å"}, {"atom": "N15", "spin": 0.7, "from_the_added_atom_angstrom": 2.6, "bonds": "Si at 1.73, Si at 1.74, Ba at 2.55 Å"}, {"atom": "N36", "spin": 0.2, "from_the_added_atom_angstrom": 4.2, "bonds": "Si at 1.77, Si at 1.78, Si at 1.79 Å"}, {"atom": "N32", "spin": 0.14, "from_the_added_atom_angstrom": 4.1, "bonds": "Si at 1.70, Si at 1.71, Si at 1.79 Å"}], "other_minima": [{"uncorrected_energy_over_this_in_hse06_ev": 0.13, "unpaired_electrons": 0}, {"uncorrected_energy_over_this_in_hse06_ev": 0.97, "unpaired_electrons": 0, "carriers": "some trapped elsewhere in the film"}], "unpaired_electrons_tried_in_either_method": [0, 2], "starts": {"HSE06": 5, "r²SCAN": 18}, "largest_force_ev_per_angstrom": 0.014, "relaxed_positions_of_atoms_that_moved_over_0.15_angstrom": {"N4": [6.63, 1.93, 2.4], "N6": [8.2, 6.05, 10.54], "N7": [9.25, 1.65, 3.23], "N8": [3.09, 5.03, 10.76], "N10": [6.77, 8.56, 11.08], "N15": [5.13, 5.96, 0.1], "N22": [7.45, 2.29, 9.83], "N28": [8.89, 1.42, 8.02], "N32": [7.45, 10.56, 1.79], "N36": [3.81, 6.74, 1.89], "N37": [0.31, 5.04, 10.33], "N53": [5.02, 9.02, 2.14], "N54": [4.67, 2.58, 10.23], "N63": [8.55, 3.51, 1.18], "Si74": [3.82, 5.23, 0.98], "Si81": [9.2, 4.89, 0.54], "Si86": [8.14, 2.83, 2.63], "Si96": [7.54, 10.09, 11.29], "Si100": [6.7, 6.65, 0.38], "Si109": [2.67, 7.88, 1.14], "Si111": [5.84, 0.58, 1.74], "Ba112": [6.17, 3.65, 0.43]}}, {"charge": "−1", "unpaired_electrons": 1, "carriers": "on or beside the defect", "lowest_of_the_charges_tried_at_fermi_levels": "above 0.92 eV and below 1.41 eV", "formation_energy_in_r2scan_ev": 6.07, "correction_included_in_hse06_ev": -0.01, "bonds_of_the_added_Ba": "N at 2.46, N at 2.51, N at 2.53, N at 2.53, N at 2.69, N at 2.94, N at 3.00, N at 3.19 Å", "atoms_with_most_spin": [{"atom": "N4", "spin": 0.78, "from_the_added_atom_angstrom": 2.7, "bonds": "Si at 1.71, Si at 1.79, Ba at 2.69 Å"}, {"atom": "N32", "spin": 0.13, "from_the_added_atom_angstrom": 4.0, "bonds": "Si at 1.70, Si at 1.71, Si at 1.80 Å"}], "other_minima": [{"uncorrected_energy_over_this_in_hse06_ev": 0.1, "unpaired_electrons": 1, "carriers": "some trapped elsewhere in the film"}, {"uncorrected_energy_over_this_in_hse06_ev": 0.27, "unpaired_electrons": 1}], "unpaired_electrons_tried_in_either_method": [1], "starts": {"HSE06": 6, "r²SCAN": 10}, "largest_force_ev_per_angstrom": 0.035, "relaxed_positions_of_atoms_that_moved_over_0.15_angstrom": {"N4": [6.67, 1.82, 2.49], "N6": [8.21, 6.04, 10.54], "N7": [9.28, 1.63, 3.23], "N8": [3.04, 5.04, 10.81], "N10": [6.74, 8.52, 11.07], "N14": [2.54, 6.23, 8.86], "N15": [5.19, 5.76, -0.02], "N22": [7.46, 2.28, 9.82], "N28": [8.9, 1.42, 8.02], "N32": [7.47, 10.52, 1.76], "N36": [3.78, 6.77, 1.93], "N37": [0.29, 5.05, 10.32], "N40": [3.63, 3.79, 1.99], "N41": [6.71, 6.45, 2.09], "N50": [8.75, 10.49, 10.27], "N53": [5.04, 9.06, 2.16], "N54": [4.66, 2.57, 10.22], "N63": [8.58, 3.5, 1.2], "Si74": [3.89, 5.3, 0.92], "Si81": [9.17, 4.89, 0.53], "Si86": [8.15, 2.81, 2.65], "Si96": [7.54, 10.04, 11.26], "Si100": [6.6, 6.56, 0.34], "Si101": [1.73, 6.04, 10.42], "Si109": [2.66, 7.87, 1.16], "Si111": [5.86, 0.51, 1.76], "Ba112": [6.16, 3.57, 0.52]}}, {"charge": "−2", "unpaired_electrons": 0, "lowest_of_the_charges_tried_at_fermi_levels": "above 1.41 eV", "formation_energy_in_r2scan_ev": 6.88, "correction_included_in_hse06_ev": 0.4, "bonds_of_the_added_Ba": "N at 2.48, N at 2.51, N at 2.52, N at 2.55, N at 2.59, N at 2.95, N at 2.98, N at 3.13 Å", "other_minima": [{"uncorrected_energy_over_this_in_hse06_ev": 0.06, "unpaired_electrons": 0}], "unpaired_electrons_tried_in_either_method": [0], "starts": {"HSE06": 2, "r²SCAN": 7}, "largest_force_ev_per_angstrom": 0.027, "relaxed_positions_of_atoms_that_moved_over_0.15_angstrom": {"N4": [6.55, 2.1, 2.52], "N6": [8.19, 6.06, 10.54], "N7": [9.25, 1.65, 3.22], "N8": [3.02, 5.02, 10.8], "N10": [6.75, 8.53, 11.06], "N14": [2.54, 6.22, 8.85], "N15": [5.14, 5.82, -0.01], "N22": [7.46, 2.28, 9.82], "N28": [8.92, 1.39, 8.04], "N36": [3.7, 6.67, 1.98], "N37": [0.28, 5.06, 10.32], "N41": [6.69, 6.41, 2.1], "N46": [9.45, 5.86, 1.96], "N54": [4.66, 2.58, 10.2], "N63": [8.57, 3.54, 1.21], "Si74": [3.86, 5.27, 0.93], "Si81": [9.16, 4.92, 0.53], "Si86": [8.08, 2.83, 2.65], "Si100": [6.58, 6.58, 0.35], "Si101": [1.72, 6.04, 10.42], "Si109": [2.67, 7.85, 1.18], "Si111": [5.96, 0.76, 1.81], "Ba112": [6.17, 3.62, 0.47]}}]}